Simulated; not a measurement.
{"formula": "Sr2BiIn3O8", "space_group": "R3m", "property": "electronic permittivity and Born charges", "method": {"name": "HSE06 perturbation theory, with the ions held, on the structure from r²SCAN", "program": "dft", "known_error": "In our tests of HSE06 on 19 crystals without moments, the electronic permittivity was typically 2% from the measured one, and at worst 35% too low."}, "notes": ["The indices and the reflectance, at normal incidence, hold well below the gap and above the vibrations, and the polarisability is by Clausius and Mossotti's relation. A single permittivity is a mean over directions, and the single index and the reflectance follow from the mean electronic permittivity. The principal indices are listed lowest first, and the birefringence is their spread.", "Tensors have x along a and y in the plane of a and b, and a Born tensor is that of the atom at its site's listed position, with a row for each direction of the field. An element's sites are numbered in the structure's order.", "The structure's stability wasn't tested in HSE06.", "The values leave out spin–orbit coupling.", "The remaining notes are on the crystal's structure and ground state.", "With spin–orbit coupling a gap in r²SCAN is usually too narrow, so it needn't be nearer the real one than the gap without."], "caution": "Some of these results are doubtful; see the notes after them.", "structure": {"cell": {"a": 6.616, "c": 17.718}, "sites": [["Sr", "3a", 0, 0, 0], ["Sr", "3a", 0, 0, 0.3737], ["Bi", "3a", 0, 0, 0.6177], ["In", "9b", 0.1705, 0.8295, 0.8306], ["O", "3a", 0, 0, 0.232], ["O", "3a", 0, 0, 0.7783], ["O", "9b", 0.1505, 0.8495, 0.0975], ["O", "9b", 0.1705, 0.8295, 0.569]], "relaxed_in": "r²SCAN", "starting_structure": "a calculated one from the Alexandria database"}, "values": {"electronic_permittivity": 3.89, "refractive_index": 1.97, "principal_refractive_indices": [1.936, 1.991, 1.991], "birefringence": 0.055, "reflectance_below_the_gap": 0.107, "electronic_polarisability_Å3_per_formula_unit": 26.2, "electronic_permittivity_tensor": [[3.96, 0, 0], [0, 3.96, 0], [0, 0, 3.75]], "born_charges_e": [{"site": "Sr1", "mean": 2.49, "tensor": [[2.24, 0, 0], [0, 2.24, 0], [0, 0, 3.01]]}, {"site": "Sr2", "mean": 2.48, "tensor": [[2.44, 0, 0], [0, 2.44, 0], [0, 0, 2.55]]}, {"site": "Bi", "mean": 3.0, "tensor": [[3.11, 0, 0], [0, 3.11, 0], [0, 0, 2.8]]}, {"site": "In", "mean": 3.26, "tensor": [[3.53, 0.01, 0.02], [0.01, 3.54, -0.01], [-0.27, 0.15, 2.71]]}, {"site": "O1", "mean": -2.11, "tensor": [[-2.07, 0, 0], [0, -2.07, 0], [0, 0, -2.2]]}, {"site": "O2", "mean": -2.44, "tensor": [[-2.34, 0, 0], [0, -2.34, 0], [0, 0, -2.64]]}, {"site": "O3", "mean": -2.15, "tensor": [[-2.24, 0.09, 0.23], [0.09, -2.14, -0.13], [0.22, -0.13, -2.07]]}, {"site": "O4", "mean": -2.25, "tensor": [[-2.81, 0.6, 0.8], [0.6, -2.12, -0.46], [0.63, -0.36, -1.82]]}]}, "ground_state": {"method": "r²SCAN", "program": "dft", "energy_above_hull_meV_per_atom": 97, "magnetic_order": "none"}, "notes_on_the_results": {"notes": ["Those differ slightly, which adds to the error of any difference between the runs, and can by itself fail a check.", "The field's k-mesh was a little too coarse. So HSE06's response is corrected by two thirds of the change that r²SCAN shows from that mesh to a converged one, since HSE06's electronic permittivity changed by about that share in our tests. Uncorrected, the mean electronic permittivity is 3.87.", "The remaining notes are on the crystal's structure and ground state.", "Without spin–orbit coupling, a wide gap in r²SCAN of an oxide of Bi is typically within about 10% of the measured edge of absorption."]}, "run_times": {"this_property": ["HSE06 single point (14 atoms, 25 k-points): 13 s on 16 vCPUs (Intel Xeon).", "HSE06 DFPT permittivity and Born charges with their ground state (14 atoms, 25 k-points): 4.0 min on 16 vCPUs (Intel Xeon).", "r²SCAN DFPT permittivity and Born charges with their ground state (14 atoms, 25 k-points): 2.7 min on 4 vCPUs (Intel Xeon).", "r²SCAN DFPT permittivity and Born charges with their ground state (14 atoms, 4×4×4 k-mesh, further k-points of its own for the field's response): 17 s on 16 vCPUs (AMD EPYC).", "Together these used 84 vCPU-minutes."]}}